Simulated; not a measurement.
{"formula": "Zr3S4", "space_group": "P-1", "property": "relaxed structure and formation energy", "method": {"name": "r²SCAN", "program": "dft", "known_error": "On compounds other than oxides and halides in our tests, it missed measured formation enthalpies by 0.06 eV per atom and volumes by 1.6% on average. Its competing phases and elements may have used any of our builds. Put on one zero, their energies agreed within 0.13 meV per atom in nine of ten, but about one magnetic run in fifty ended in another state."}, "notes": ["A learned potential took the relaxation's first steps, and DFT finished it. No distortion of lower symmetry was looked for, except any that an order of spins or orbitals brings, so the crystal may be unstable against one.", "The hull is built from a list of measured and predicted phases of these elements, in the same method. Most of those were relaxed by a learned potential and then loosely by DFT, which in a few left the potential's cell as it was.", "In our tests the cohesive energies of 22 transition metals missed by 0.4 eV per atom on average, and a compound carries its elements' errors in proportion.", "The states at the Fermi level are averaged over about 0.1 eV.", "A label such as Zr1 counts that element's sites, in the structure's order.", "The formation energy is relative to ω-Zr (lower in r²SCAN than its usual form) and orthorhombic S₈.", "The relaxed crystal is itself among the listed phases, one from the Materials Project."], "structure": {"cell": {"a": 7.311, "b": 7.315, "c": 24.353, "alpha": 89.86, "beta": 81.45, "gamma": 60.26}, "sites": [["Zr", "1a", 0, 0, 0], ["Zr", "1b", 0, 0, 0.5], ["Zr", "1c", 0, 0.5, 0], ["Zr", "1d", 0.5, 0, 0], ["Zr", "1f", 0.5, 0, 0.5], ["Zr", "1g", 0, 0.5, 0.5], ["Zr", "2i", 0.0241, 0.2303, 0.2522], ["Zr", "2i", 0.2175, 0.3955, 0.6229], ["Zr", "2i", 0.2331, 0.6047, 0.3768], ["Zr", "2i", 0.2401, 0.1468, 0.371], ["Zr", "2i", 0.2578, 0.6147, 0.8785], ["Zr", "2i", 0.2746, 0.1402, 0.8742], ["Zr", "2i", 0.28, 0.8554, 0.1275], ["Zr", "2i", 0.4897, 0.7702, 0.2441], ["Zr", "2i", 0.4887, 0.2282, 0.2522], ["S", "2i", 0.1125, 0.6932, 0.0651], ["S", "2i", 0.1174, 0.4547, 0.306], ["S", "2i", 0.1262, 0.4473, 0.812], ["S", "2i", 0.1258, 0.9404, 0.8142], ["S", "2i", 0.1275, 0.1871, 0.0647], ["S", "2i", 0.1282, 0.9276, 0.3141], ["S", "2i", 0.1286, 0.6936, 0.5614], ["S", "2i", 0.132, 0.1741, 0.563], ["S", "2i", 0.3612, 0.087, 0.1823], ["S", "2i", 0.3741, 0.073, 0.6858], ["S", "2i", 0.3763, 0.8165, 0.937], ["S", "2i", 0.3775, 0.8088, 0.4346], ["S", "2i", 0.3778, 0.56, 0.6887], ["S", "2i", 0.3795, 0.5497, 0.1886], ["S", "2i", 0.3807, 0.3279, 0.945], ["S", "2i", 0.3817, 0.3074, 0.4387]], "relaxed_in": "r²SCAN", "before_relaxation": {"source": "a calculated one from the Materials Project", "space_group": "P-1", "cell": {"a": 7.297, "b": 7.301, "c": 24.328, "alpha": 89.91, "beta": 81.44, "gamma": 60.32}, "sites": [["Zr", "1a", 0, 0, 0], ["Zr", "1b", 0, 0, 0.5], ["Zr", "1c", 0, 0.5, 0], ["Zr", "1d", 0.5, 0, 0], ["Zr", "1f", 0.5, 0, 0.5], ["Zr", "1g", 0, 0.5, 0.5], ["Zr", "2i", 0.0245, 0.2289, 0.2522], ["Zr", "2i", 0.2162, 0.3966, 0.6228], ["Zr", "2i", 0.2331, 0.6033, 0.3769], ["Zr", "2i", 0.2392, 0.1482, 0.3707], ["Zr", "2i", 0.2596, 0.6094, 0.8781], ["Zr", "2i", 0.2748, 0.1426, 0.8744], ["Zr", "2i", 0.2812, 0.8545, 0.1275], ["Zr", "2i", 0.4883, 0.7721, 0.244], ["Zr", "2i", 0.489, 0.2279, 0.2526], ["S", "2i", 0.1127, 0.6932, 0.0651], ["S", "2i", 0.1168, 0.4558, 0.3056], ["S", "2i", 0.1257, 0.4468, 0.8114], ["S", "2i", 0.1265, 0.9391, 0.8145], ["S", "2i", 0.127, 0.1872, 0.0649], ["S", "2i", 0.1276, 0.9272, 0.3143], ["S", "2i", 0.1291, 0.6939, 0.5613], ["S", "2i", 0.1321, 0.1739, 0.563], ["S", "2i", 0.3611, 0.0885, 0.182], ["S", "2i", 0.3738, 0.0733, 0.6857], ["S", "2i", 0.3748, 0.8176, 0.9367], ["S", "2i", 0.3773, 0.8094, 0.4344], ["S", "2i", 0.3781, 0.5589, 0.6888], ["S", "2i", 0.379, 0.5496, 0.1888], ["S", "2i", 0.3819, 0.3284, 0.9457], ["S", "2i", 0.3825, 0.3069, 0.4388]]}}, "values": {"formation_energy_eV_per_atom": -1.829, "energy_above_hull_meV_per_atom": 35, "cohesive_energy_eV_per_atom": 5.96, "band_gap_eV": 0.0, "states_at_fermi_level_per_eV_per_atom": 0.34, "unenhanced_sommerfeld_coefficient_mJ_per_K2_per_mol_of_atoms": 0.79, "density_g_per_cm3": 4.79, "volume_Å3_per_atom": 19.9, "magnetic_order": "none", "dimensions_of_bonding": 3, "is_polar": false, "nearest_neighbours_Å": {"Zr–S": 2.5}, "neighbours": {"Zr1 and Zr3": "6 S at 2.56 to 2.63 Å [ZrS₆ octahedron]", "Zr2, Zr4 and Zr5": "6 S at 2.54 to 2.64 Å [ZrS₆ octahedron, angles 86 to 94°]", "Zr6": "6 S (4 at 2.62 and 2 at 2.67 Å) [ZrS₆ octahedron]", "Zr7, Zr12, Zr13 and Zr15": "6 S at 2.50 to 2.74 Å and 3 Zr at 3.27 to 3.41 Å [ZrS₆ octahedron, angles 83 to 101°]", "Zr8, Zr9 and Zr11": "6 S at 2.50 to 2.71 Å and 2 Zr at 3.29 to 3.41 Å [ZrS₆ octahedron, angles 83 to 102°]", "Zr10 and Zr14": "6 S at 2.59 to 2.75 Å and 4 Zr at 3.33 to 3.41 Å [ZrS₆ octahedron, angles 83 to 96°]", "S1": "4 Zr (2 at 2.60, 1 at 2.65 and 1 at 2.69 Å)", "S2 and S9": "5 Zr at 2.50 to 2.60 Å", "S3, S6, S10, S11 and S14": "4 Zr at 2.53 to 2.67 Å", "S4 and S12": "5 Zr at 2.64 to 2.74 Å", "S5": "5 Zr at 2.60 to 2.70 Å", "S7 and S16": "4 Zr at 2.51 to 2.63 Å", "S8 and S15": "5 Zr at 2.52 to 2.67 Å", "S13": "5 Zr (4 at 2.71 and 1 at 2.75 Å)"}, "lowest_mixture_of_other_formulas": [{"formula": "Zr2S3", "space_group": "C2/m", "share_of_atoms": 0.714, "formation_energy_eV_per_atom": -1.866, "structure_is_by_analogy": true}, {"formula": "ZrS", "space_group": "P-6m2", "share_of_atoms": 0.286, "formation_energy_eV_per_atom": -1.859, "structure_is_by_analogy": true}], "energy_above_that_mixture_meV_per_atom": 35}, "notes_on_the_results": {"notes": ["Through its 6 S, each Zr shares edges with 8 to 10 Zr, and corners with 0 to 6 Zr (Zr–S–Zr 164 to 179°).", "Another structure of this formula, one from the Materials Project in space group Cmmm, lies 19 meV per atom above the crystal.", "No lower state came from starting with parallel spins."]}, "run_times": {"relaxation_and_ground_state": ["The learned potential PET-MAD, first guess at the structure, which DFT may not use (56 atoms): 12 s on 4 vCPUs (AMD EPYC).", "r²SCAN single point, 5 runs (56 atoms): from 33 s (40 k-points, light settings) to 99 s (40 k-points, spin-polarised, light settings) on 16 vCPUs (Intel Xeon), summing to 5.0 min.", "r²SCAN relaxation (56 atoms, 40 k-points, 8 steps): 1.8 min on 16 vCPUs (Intel Xeon).", "r²SCAN single point with band energies (56 atoms, 48 k-points, bands at 130 k-points): 7.2 min on 16 vCPUs (Intel Xeon).", "Together these used 3.7 vCPU-hours."]}}